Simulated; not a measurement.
{"formula": "RhIrO4", "space_group": "I4_1md", "property": "Bader charges", "method": {"name": "r²SCAN, with Bader's analysis of the density", "program": "our DFT code", "known_error": "In our tests on over 100 crystals, our DFT code's and VASP's mean charges of an element differed by 0.01 e in the median, and by about 0.3 e at most, in perchlorates, where our DFT code's match a calculation with all the electrons."}, "notes": ["A Bader charge is not an oxidation state: in a salt it's usually smaller, and in an alloy it also counts how the atoms share the space.", "Our own script averages the atoms' charges, and gives any maximum of the density on a bond between two like atoms of a non-metal or metalloid to those atoms.", "Electrons between the atoms, as in an electride, count as an atom's unless the density has a maximum there.", "The values leave out spin–orbit coupling."], "values": {"mean_charges_e": {"Rh": 1.63, "Ir": 1.96, "O": -0.9}, "mean_basin_volumes_Å3": {"Rh": 11.0, "Ir": 11.7, "O": 10.1}}, "structure": {"cell": {"a": 6.35, "c": 6.245}, "sites": [["Rh", "4a", 0, 0, 0], ["Ir", "4a", 0, 0, 0.498], ["O", "8b", 0, 0.1911, 0.2505], ["O", "8b", 0, 0.1942, 0.7473]], "relaxed_in": "r²SCAN", "starting_structure": "a calculated one from the Open Quantum Materials Database"}, "ground_state": {"method": "r²SCAN", "program": "our DFT code", "energy_above_hull_meV_per_atom": 6, "magnetic_order": "none"}, "notes_on_the_results": {"notes": ["The remaining notes are on the crystal's structure and ground state.", "The crystal lies 6 meV per atom above another structure of this formula, one from OQMD in space group Cmmm."]}, "run_times": {"this_property": ["Our DFT code, r²SCAN single point with Bader charges (12 atoms, 9×9×9 k-mesh): 32 s on 4 vCPUs (AMD EPYC)."]}}